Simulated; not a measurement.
{"material": "amorphous Al₀.₉P₀.₁O₁.₆ on Ge", "family": "amorphous insulators on silicon, germanium and other cubic channels", "design": {"channel": "Ge", "host": "Al", "guest": "P", "share": 0.1, "nitrogen": 0}, "what": "one periodic stack of amorphous Al₀.₉P₀.₁O₁.₆ and Ge(001), with two interfaces", "formula": "Al52Ge88O109P6", "method": "A stack is periodic, with two abrupt interfaces on Ge(001), and has no native oxide, interlayer, hydrogen or fixed charge. The insulator has just enough extra anions to take the electrons of the faces' cut bonds. The insulator was melted and quenched between the faces by the learned potential PET-MAD, with every mass set to 25 u, under restraints that keep the channel whole, its back bonds free of anions, the anions apart and the film unpolarised. Then r²SCAN relaxed it for up to about eight steps at one k-point, with the channel's inner planes held, and lined up the two sides by the potentials at their atoms. The insulator's edges are medians over 6 cells of the glass alone, which PET-MAD quenched and r²SCAN relaxed. They are from PBE0 with 1/ε∞ of exact exchange, in one snapshot of PET-MAD's zero-point and 300 K vibrations. The channel's edges are HSE06's at r²SCAN's lattice, with the valence edge raised as spin–orbit coupling raises r²SCAN's. The code is our DFT code, but for the channel's lattice and spin–orbit shift and the glass's ε∞, which are VASP's.", "check_against_measurements": {"summary": "This method failed its check, against internal photoemission from one group on 12 channels and photoemission from seven groups on silicon. Between channels, a change in the insulator's conduction edge over the channel's valence edge was 0.68 eV off (root mean square), where 0.5 was allowed and predicting no change gives 0.70. A change of insulator was 0.69 eV off for electrons, against 0.64, and 0.87 for holes, against 0.92. Without silica, both were about twice as far off as predicting no change. Against internal photoemission, the conduction edges of insulators other than silica lay 0.5 eV too low on silicon, on average, and 0.5 eV too high on germanium. Barriers for holes were 0.7 eV too high on average, and Al₂O₃'s and HfO₂'s on silicon 0.9 to 2.3 eV too high. Nine of the alloy channels weren't compared, SiGe among them. The channel's gap, which the barrier for electrons subtracts, is unchecked, as are the density, the permittivity and the bonds.", "properties": {}}, "caveats": ["The potential feels no long-range field, and it sets where the ions near the interface end up, and so the interface's dipole. Melting eight pairs again in r²SCAN moved their mean barriers by up to 0.7 eV, and the standard errors leave that out.", "A stack has a gap if r²SCAN gives it over 0.3 eV at its one k-point. The others are averaged in, and the mean is unsound if they are the majority.", "By our own rule, a cell is partly crystallised if its cations' strongest Bragg peak is over half a perfect crystal's. Glassy ones have 0.15 to 0.4 of it, and some lie between.", "The hybrid's gaps of these glasses can miss those of real films by about 2 eV either way. Silica's is 9.9 eV against a measured 8.9 (Afanas'ev and Stesmans, 2000)."], "against_photoemission": "This very pair wasn't compared. In the check's Al₂O₃ on Ge, the insulator's conduction edge over the channel's valence edge is 0.58 eV above one group's measured value, and the barrier for holes is 0.48 eV above what follows from that group's gap of the insulator. This design may miss by another amount.", "this_stack": {"electron_barrier_ev": 2.486, "hole_barrier_ev": 4.477, "r2scan_gap_at_one_k_point_ev": 0.518}, "mean_of_all_stacks": {"electron_barrier_ev": 2.834, "hole_barrier_ev": 4.129, "percent_with_a_gap": 90.0}, "partly_crystallised": false, "strongest_bragg_peak_of_the_cations": 0.229, "mean_atom_of_the_channel_faces": {"bonds_to_insulator_anions": 2.062, "bonds_to_insulator_cations": 0.062, "bonds_along_the_face": 0.0, "share_with_under_four_bonds": 0.0}, "largest_force_left_ev_angstrom": 0.322, "quench_ps": 13.8, "structure_from_learned_potential": {"lattice_angstrom": [[11.361, 0.0, 0.0], [0.0, 11.361, 0.0], [0.0, 0.0, 32.041]], "sites_fractional": [["Ge", 0.0012, 0.0202, 0.4417], ["Ge", 0.2109, 0.2234, 0.4458], ["Ge", 0.0318, 0.5242, 0.4523], ["Ge", 0.2405, 0.7319, 0.4398], ["Ge", 0.5531, 0.0307, 0.446], ["Ge", 0.739, 0.2604, 0.4405], ["Ge", 0.528, 0.5216, 0.4401], ["Ge", 0.7461, 0.714, 0.4535], ["Ge", 0.1253, 0.3729, 0.3999], ["Ge", 0.3787, 0.1239, 0.407], ["Ge", 0.1221, 0.8793, 0.401], ["Ge", 0.3911, 0.638, 0.397], ["Ge", 0.6223, 0.379, 0.3942], ["Ge", 0.8754, 0.1391, 0.3977], ["Ge", 0.642, 0.8728, 0.4033], ["Ge", 0.8819, 0.6192, 0.4031], ["Ge", 0.0013, 0.2559, 0.3537], ["Ge", 0.2542, 0.0019, 0.358], ["Ge", 0.0001, 0.7512, 0.3566], ["Ge", 0.2569, 0.5024, 0.3567], ["Ge", 0.493, 0.2472, 0.356], ["Ge", 0.7571, 0.0019, 0.3557], ["Ge", 0.5117, 0.7615, 0.3545], ["Ge", 0.7541, 0.5027, 0.355], ["Ge", 0.125, 0.125, 0.3102], ["Ge", 0.375, 0.375, 0.3102], ["Ge", 0.125, 0.625, 0.3102], ["Ge", 0.375, 0.875, 0.3102], ["Ge", 0.625, 0.125, 0.3102], ["Ge", 0.875, 0.375, 0.3102], ["Ge", 0.625, 0.625, 0.3102], ["Ge", 0.875, 0.875, 0.3102], ["Ge", 0.0, 0.0, 0.2659], ["Ge", 0.25, 0.25, 0.2659], ["Ge", 0.0, 0.5, 0.2659], ["Ge", 0.25, 0.75, 0.2659], ["Ge", 0.5, 0.0, 0.2659], ["Ge", 0.75, 0.25, 0.2659], ["Ge", 0.5, 0.5, 0.2659], ["Ge", 0.75, 0.75, 0.2659], ["Ge", 0.125, 0.375, 0.2216], ["Ge", 0.375, 0.125, 0.2216], ["Ge", 0.125, 0.875, 0.2216], ["Ge", 0.375, 0.625, 0.2216], ["Ge", 0.625, 0.375, 0.2216], ["Ge", 0.875, 0.125, 0.2216], ["Ge", 0.625, 0.875, 0.2216], ["Ge", 0.875, 0.625, 0.2216], ["Ge", 0.0, 0.25, 0.1773], ["Ge", 0.25, 0.0, 0.1773], ["Ge", 0.0, 0.75, 0.1773], ["Ge", 0.25, 0.5, 0.1773], ["Ge", 0.5, 0.25, 0.1773], ["Ge", 0.75, 0.0, 0.1773], ["Ge", 0.5, 0.75, 0.1773], ["Ge", 0.75, 0.5, 0.1773], ["Ge", 0.125, 0.125, 0.133], ["Ge", 0.375, 0.375, 0.133], ["Ge", 0.125, 0.625, 0.133], ["Ge", 0.375, 0.875, 0.133], ["Ge", 0.625, 0.125, 0.133], ["Ge", 0.875, 0.375, 0.133], ["Ge", 0.625, 0.625, 0.133], ["Ge", 0.875, 0.875, 0.133], ["Ge", 0.0048, 0.9995, 0.0875], ["Ge", 0.246, 0.2515, 0.0897], ["Ge", 0.9996, 0.4986, 0.0878], ["Ge", 0.2514, 0.7514, 0.0859], ["Ge", 0.5015, 0.9955, 0.0888], ["Ge", 0.7494, 0.253, 0.0873], ["Ge", 0.4999, 0.5017, 0.085], ["Ge", 0.7506, 0.7451, 0.0878], ["Ge", 0.1224, 0.3715, 0.0451], ["Ge", 0.3759, 0.1294, 0.0493], ["Ge", 0.1341, 0.8828, 0.0401], ["Ge", 0.3707, 0.6253, 0.0396], ["Ge", 0.6377, 0.3866, 0.0397], ["Ge", 0.8795, 0.128, 0.0456], ["Ge", 0.6138, 0.8596, 0.0438], ["Ge", 0.8806, 0.6252, 0.042], ["Ge", 0.987, 0.2649, 0.9995], ["Ge", 0.2809, 0.0012, 0.9982], ["Ge", 0.9986, 0.7609, 0.9977], ["Ge", 0.2313, 0.5017, 0.9985], ["Ge", 0.5088, 0.2417, 0.0062], ["Ge", 0.7763, 0.9646, 0.0121], ["Ge", 0.4951, 0.7395, 0.9898], ["Ge", 0.7354, 0.5404, 0.9915], ["Al", 0.7342, 0.9661, 0.8169], ["O", 0.8039, 0.5403, 0.5462], ["O", 0.986, 0.8378, 0.5519], ["O", 0.2846, 0.3453, 0.6313], ["Al", 0.9694, 0.2888, 0.7309], ["Al", 0.5339, 0.0025, 0.7685], ["O", 0.1144, 0.054, 0.8885], ["O", 0.3811, 0.6666, 0.8602], ["Al", 0.2446, 0.7234, 0.8628], ["O", 0.3998, 0.3131, 0.5473], ["O", 0.881, 0.594, 0.661], ["Al", 0.7604, 0.195, 0.8788], ["O", 0.4536, 0.7429, 0.9338], ["O", 0.0739, 0.1922, 0.9625], ["P", 0.3202, 0.6936, 0.6127], ["O", 0.1086, 0.5364, 0.6547], ["O", 0.0164, 0.2091, 0.7797], ["Al", 0.3559, 0.8944, 0.9252], ["Al", 0.472, 0.6171, 0.898], ["P", 0.5565, 0.7048, 0.5782], ["O", 0.8697, 0.848, 0.0015], ["O", 0.2112, 0.3096, 0.4897], ["O", 0.4474, 0.5274, 0.7654], ["O", 0.8921, 0.4092, 0.707], ["Al", 0.0074, 0.5088, 0.6988], ["O", 0.8237, 0.6338, 0.7721], ["O", 0.2656, 0.7205, 0.4928], ["Al", 0.9184, 0.651, 0.5364], ["Al", 0.047, 0.8993, 0.5962], ["Al", 0.755, 0.6472, 0.9011], ["O", 0.7654, 0.9661, 0.5603], ["O", 0.9492, 0.0118, 0.6178], ["Al", 0.0729, 0.8978, 0.907], ["O", 0.2032, 0.7646, 0.8123], ["O", 0.1414, 0.6197, 0.8804], ["Al", 0.1727, 0.445, 0.7772], ["O", 0.8212, 0.6243, 0.8501], ["P", 0.2165, 0.1184, 0.5986], ["O", 0.5013, 0.1675, 0.7698], ["O", 0.7644, 0.7898, 0.9133], ["O", 0.5058, 0.6056, 0.5516], ["O", 0.3758, 0.1933, 0.6911], ["O", 0.7712, 0.196, 0.6041], ["O", 0.7372, 0.3625, 0.8856], ["Al", 0.7969, 0.049, 0.6092], ["O", 0.1078, 0.9897, 0.6914], ["Al", 0.2048, 0.6253, 0.5291], ["O", 0.9047, 0.981, 0.4817], ["O", 0.9089, 0.2283, 0.8963], ["O", 0.5381, 0.1931, 0.8574], ["O", 0.4103, 0.7026, 0.7209], ["O", 0.2202, 0.8327, 0.9029], ["O", 0.4565, 0.2642, 0.9568], ["O", 0.7526, 0.0354, 0.6696], ["Al", 0.5141, 0.0438, 0.8672], ["O", 0.9912, 0.7918, 0.7773], ["O", 0.986, 0.4816, 0.8973], ["Al", 0.1792, 0.8496, 0.6813], ["O", 0.6012, 0.3861, 0.5402], ["O", 0.5924, 0.1044, 0.993], ["O", 0.6586, 0.4925, 0.7265], ["P", 0.366, 0.5812, 0.7339], ["Al", 0.7921, 0.1724, 0.6936], ["Al", 0.4458, 0.4637, 0.534], ["O", 0.8231, 0.2184, 0.7444], ["O", 0.7316, 0.4474, 0.6317], ["O", 0.1247, 0.9754, 0.7964], ["O", 0.4643, 0.4484, 0.8933], ["O", 0.887, 0.0104, 0.8034], ["Al", 0.8678, 0.3886, 0.9181], ["Al", 0.6098, 0.9675, 0.5408], ["O", 0.5523, 0.918, 0.7163], ["O", 0.9551, 0.9832, 0.9332], ["O", 0.1087, 0.5771, 0.9771], ["Al", 0.5347, 0.2484, 0.5594], ["O", 0.1617, 0.1455, 0.6434], ["O", 0.1723, 0.994, 0.5878], ["O", 0.2946, 0.4545, 0.9522], ["O", 0.3027, 0.2603, 0.8899], ["Al", 0.2513, 0.0802, 0.6914], ["Al", 0.2615, 0.1018, 0.8866], ["O", 0.2731, 0.4896, 0.54], ["O", 0.7878, 0.356, 0.48], ["O", 0.4475, 0.7495, 0.607], ["O", 0.1383, 0.6164, 0.4282], ["Al", 0.0596, 0.6042, 0.9268], ["O", 0.5633, 0.1031, 0.5548], ["Al", 0.3964, 0.2472, 0.639], ["Al", 0.277, 0.298, 0.8363], ["Al", 0.0238, 0.0795, 0.6599], ["P", 0.6364, 0.0758, 0.9484], ["O", 0.6101, 0.6264, 0.978], ["O", 0.7599, 0.8117, 0.8145], ["O", 0.2432, 0.5814, 0.7565], ["O", 0.2798, 0.0375, 0.9438], ["O", 0.1972, 0.8041, 0.7344], ["O", 0.3075, 0.3358, 0.7808], ["O", 0.2438, 0.1507, 0.8289], ["Al", 0.6086, 0.4369, 0.8697], ["O", 0.8257, 0.752, 0.5031], ["O", 0.6338, 0.6323, 0.8057], ["O", 0.3455, 0.4985, 0.697], ["Al", 0.8386, 0.916, 0.9032], ["O", 0.7619, 0.0233, 0.8715], ["Al", 0.5954, 0.2386, 0.8099], ["P", 0.7603, 0.6769, 0.8112], ["O", 0.4445, 0.4647, 0.4795], ["O", 0.9503, 0.1901, 0.6849], ["Al", 0.0688, 0.5116, 0.8505], ["Al", 0.993, 0.9025, 0.8139], ["O", 0.5738, 0.9763, 0.8225], ["O", 0.5632, 0.9418, 0.4898], ["O", 0.235, 0.7139, 0.5758], ["Al", 0.3781, 0.3547, 0.9247], ["O", 0.639, 0.1551, 0.4622], ["Al", 0.683, 0.3005, 0.6266], ["Al", 0.5975, 0.5109, 0.7741], ["O", 0.809, 0.8231, 0.7104], ["Al", 0.7475, 0.4361, 0.6896], ["O", 0.8874, 0.3541, 0.972], ["Al", 0.3665, 0.2238, 0.7468], ["Al", 0.7089, 0.9331, 0.712], ["Al", 0.1145, 0.6902, 0.7684], ["O", 0.7375, 0.9872, 0.9567], ["O", 0.3425, 0.5636, 0.6172], ["O", 0.0925, 0.3955, 0.7317], ["O", 0.6853, 0.1843, 0.9283], ["O", 0.8023, 0.539, 0.9394], ["O", 0.0498, 0.597, 0.5105], ["O", 0.3714, 0.9893, 0.8762], ["Al", 0.1453, 0.1242, 0.7884], ["O", 0.9714, 0.8661, 0.8664], ["O", 0.0666, 0.5583, 0.7981], ["O", 0.2727, 0.7444, 0.6525], ["Al", 0.4107, 0.8578, 0.7166], ["O", 0.7476, 0.2013, 0.8215], ["O", 0.3854, 0.9291, 0.7672], ["O", 0.6961, 0.2839, 0.6808], ["Al", 0.0073, 0.1264, 0.9196], ["O", 0.5951, 0.3957, 0.814], ["O", 0.0186, 0.7537, 0.9409], ["O", 0.6603, 0.5801, 0.4725], ["O", 0.534, 0.2772, 0.6154], ["O", 0.9372, 0.6443, 0.5906], ["Al", 0.2413, 0.8831, 0.7801], ["O", 0.3775, 0.8814, 0.9825], ["O", 0.1172, 0.1064, 0.4628], ["O", 0.6964, 0.0115, 0.761], ["Al", 0.8691, 0.8979, 0.5243], ["Al", 0.8964, 0.7325, 0.7389], ["O", 0.6625, 0.6674, 0.6042], ["O", 0.0643, 0.8045, 0.6408], ["Al", 0.7963, 0.5748, 0.6089], ["O", 0.348, 0.1215, 0.6075], ["O", 0.6199, 0.5876, 0.8864], ["O", 0.1759, 0.2104, 0.5672], ["O", 0.2359, 0.1328, 0.7438], ["Al", 0.2569, 0.4791, 0.6519], ["O", 0.3186, 0.9413, 0.6834], ["Al", 0.8677, 0.1559, 0.7903], ["O", 0.1599, 0.3955, 0.8331], ["O", 0.5458, 0.012, 0.9214], ["Al", 0.0093, 0.6576, 0.6388], ["Al", 0.2498, 0.3305, 0.5408], ["O", 0.5833, 0.817, 0.5549], ["Al", 0.7155, 0.457, 0.5126], ["O", 0.0219, 0.6495, 0.721]]}, "structure_after_r2scan": {"lattice_angstrom": [[11.361, 0.0, 0.0], [0.0, 11.361, 0.0], [0.0, 0.0, 32.041]], "sites_fractional": [["Ge", 0.0001, 0.0197, 0.4427], ["Ge", 0.2088, 0.221, 0.4456], ["Ge", 0.0265, 0.527, 0.4494], ["Ge", 0.2358, 0.7338, 0.4397], ["Ge", 0.5512, 0.0308, 0.4449], ["Ge", 0.7342, 0.262, 0.4401], ["Ge", 0.5179, 0.5214, 0.4384], ["Ge", 0.7339, 0.7174, 0.4518], ["Ge", 0.1225, 0.3695, 0.4004], ["Ge", 0.3769, 0.1242, 0.4075], ["Ge", 0.1165, 0.8784, 0.4013], ["Ge", 0.3871, 0.6423, 0.3967], ["Ge", 0.6175, 0.3788, 0.3939], ["Ge", 0.8741, 0.14, 0.3994], ["Ge", 0.6363, 0.8768, 0.4014], ["Ge", 0.8734, 0.6225, 0.4039], ["Ge", 0.9991, 0.2543, 0.3533], ["Ge", 0.2521, 0.001, 0.3579], ["Ge", 0.9979, 0.7485, 0.3562], ["Ge", 0.2542, 0.5016, 0.357], ["Ge", 0.4915, 0.2449, 0.3552], ["Ge", 0.7583, 0.0027, 0.3553], ["Ge", 0.5103, 0.7607, 0.3531], ["Ge", 0.7526, 0.5016, 0.3547], ["Ge", 0.125, 0.125, 0.3102], ["Ge", 0.375, 0.375, 0.3102], ["Ge", 0.125, 0.625, 0.3102], ["Ge", 0.375, 0.875, 0.3102], ["Ge", 0.625, 0.125, 0.3102], ["Ge", 0.875, 0.375, 0.3102], ["Ge", 0.625, 0.625, 0.3102], ["Ge", 0.875, 0.875, 0.3102], ["Ge", 0.0, 0.0, 0.2659], ["Ge", 0.25, 0.25, 0.2659], ["Ge", 0.0, 0.5, 0.2659], ["Ge", 0.25, 0.75, 0.2659], ["Ge", 0.5, 0.0, 0.2659], ["Ge", 0.75, 0.25, 0.2659], ["Ge", 0.5, 0.5, 0.2659], ["Ge", 0.75, 0.75, 0.2659], ["Ge", 0.125, 0.375, 0.2216], ["Ge", 0.375, 0.125, 0.2216], ["Ge", 0.125, 0.875, 0.2216], ["Ge", 0.375, 0.625, 0.2216], ["Ge", 0.625, 0.375, 0.2216], ["Ge", 0.875, 0.125, 0.2216], ["Ge", 0.625, 0.875, 0.2216], ["Ge", 0.875, 0.625, 0.2216], ["Ge", 0.0, 0.25, 0.1773], ["Ge", 0.25, 0.0, 0.1773], ["Ge", 0.0, 0.75, 0.1773], ["Ge", 0.25, 0.5, 0.1773], ["Ge", 0.5, 0.25, 0.1773], ["Ge", 0.75, 0.0, 0.1773], ["Ge", 0.5, 0.75, 0.1773], ["Ge", 0.75, 0.5, 0.1773], ["Ge", 0.125, 0.125, 0.133], ["Ge", 0.375, 0.375, 0.133], ["Ge", 0.125, 0.625, 0.133], ["Ge", 0.375, 0.875, 0.133], ["Ge", 0.625, 0.125, 0.133], ["Ge", 0.875, 0.375, 0.133], ["Ge", 0.625, 0.625, 0.133], ["Ge", 0.875, 0.875, 0.133], ["Ge", 0.002, 0.0005, 0.0874], ["Ge", 0.2442, 0.2523, 0.09], ["Ge", 0.0006, 0.4979, 0.0878], ["Ge", 0.25, 0.7517, 0.0862], ["Ge", 0.5003, 0.9958, 0.0889], ["Ge", 0.7493, 0.2525, 0.0883], ["Ge", 0.4988, 0.501, 0.0855], ["Ge", 0.7485, 0.7465, 0.0872], ["Ge", 0.1209, 0.3694, 0.0437], ["Ge", 0.3716, 0.1279, 0.0494], ["Ge", 0.1294, 0.8815, 0.0399], ["Ge", 0.3671, 0.6226, 0.0398], ["Ge", 0.6366, 0.3832, 0.0407], ["Ge", 0.8734, 0.1271, 0.0449], ["Ge", 0.6091, 0.8602, 0.0427], ["Ge", 0.8787, 0.6229, 0.0425], ["Ge", 0.9801, 0.2635, 1.0], ["Ge", 0.2788, 0.9962, 0.9994], ["Ge", 0.9878, 0.7629, 0.9989], ["Ge", 0.2274, 0.5027, 0.9973], ["Ge", 0.5047, 0.2431, 0.008], ["Ge", 0.7662, 0.968, 0.0105], ["Ge", 0.4935, 0.7329, 0.9909], ["Ge", 0.7371, 0.5336, 0.9931], ["Al", 0.7228, 0.9619, 0.8184], ["O", 0.7862, 0.552, 0.5437], ["O", 0.963, 0.8207, 0.5538], ["O", 0.2731, 0.3369, 0.6296], ["Al", 0.963, 0.2798, 0.7327], ["Al", 0.5278, 0.9952, 0.767], ["O", 0.1018, 0.0459, 0.8901], ["O", 0.3763, 0.6703, 0.8612], ["Al", 0.2377, 0.7209, 0.8645], ["O", 0.3878, 0.3123, 0.5466], ["O", 0.8443, 0.5913, 0.66], ["Al", 0.7591, 0.1903, 0.878], ["O", 0.4471, 0.7317, 0.9357], ["O", 0.0651, 0.1859, 0.9637], ["P", 0.3023, 0.6884, 0.6114], ["O", 0.0955, 0.5245, 0.6573], ["O", 0.0042, 0.1985, 0.7816], ["Al", 0.3456, 0.8901, 0.926], ["Al", 0.4607, 0.6089, 0.8983], ["P", 0.5377, 0.7053, 0.5765], ["O", 0.8582, 0.8494, 0.0011], ["O", 0.1966, 0.307, 0.4896], ["O", 0.4512, 0.5153, 0.7592], ["O", 0.9017, 0.4047, 0.7054], ["Al", 0.0277, 0.4905, 0.7067], ["O", 0.8152, 0.6296, 0.7749], ["O", 0.2555, 0.7233, 0.4933], ["Al", 0.9106, 0.6571, 0.5371], ["Al", 0.0315, 0.8835, 0.5977], ["Al", 0.7434, 0.6442, 0.9033], ["O", 0.7532, 0.962, 0.5608], ["O", 0.9361, 0.9994, 0.6187], ["Al", 0.0616, 0.8904, 0.9085], ["O", 0.1964, 0.7581, 0.8136], ["O", 0.1395, 0.6144, 0.8831], ["Al", 0.1882, 0.4307, 0.7815], ["O", 0.8071, 0.6216, 0.8524], ["P", 0.2011, 0.1078, 0.5976], ["O", 0.4982, 0.1576, 0.7638], ["O", 0.7522, 0.7871, 0.9151], ["O", 0.4879, 0.6078, 0.5491], ["O", 0.3624, 0.1818, 0.6884], ["O", 0.7598, 0.1882, 0.6047], ["O", 0.7332, 0.3604, 0.8832], ["Al", 0.7856, 0.0424, 0.61], ["O", 0.0968, 0.9785, 0.6912], ["Al", 0.1919, 0.6227, 0.5271], ["O", 0.9108, 0.9849, 0.4856], ["O", 0.9018, 0.2229, 0.8976], ["O", 0.4737, 0.2019, 0.8459], ["O", 0.4019, 0.6961, 0.7195], ["O", 0.2097, 0.8267, 0.9054], ["O", 0.4556, 0.2889, 0.9606], ["O", 0.7436, 0.0335, 0.6709], ["Al", 0.4853, 0.0489, 0.8637], ["O", 0.9846, 0.7799, 0.7803], ["O", 0.9877, 0.4702, 0.8978], ["Al", 0.1657, 0.837, 0.6824], ["O", 0.5876, 0.3889, 0.5378], ["O", 0.5781, 0.1057, 0.9891], ["O", 0.6702, 0.4961, 0.7233], ["P", 0.3617, 0.5729, 0.7315], ["Al", 0.7833, 0.1739, 0.6939], ["Al", 0.4309, 0.4633, 0.5317], ["O", 0.8127, 0.2186, 0.7455], ["O", 0.7236, 0.441, 0.6252], ["O", 0.1175, 0.9692, 0.7971], ["O", 0.4537, 0.4384, 0.8877], ["O", 0.877, 0.0019, 0.8041], ["Al", 0.8619, 0.3863, 0.9176], ["Al", 0.5993, 0.9682, 0.5399], ["O", 0.5467, 0.91, 0.7159], ["O", 0.9441, 0.9769, 0.9349], ["O", 0.0972, 0.571, 0.9785], ["Al", 0.5248, 0.2503, 0.5575], ["O", 0.1477, 0.135, 0.6427], ["O", 0.1544, 0.9831, 0.5875], ["O", 0.2919, 0.4693, 0.949], ["O", 0.2951, 0.2482, 0.8957], ["Al", 0.2386, 0.0691, 0.6911], ["Al", 0.2459, 0.0974, 0.8889], ["O", 0.2585, 0.4864, 0.5386], ["O", 0.7786, 0.3608, 0.4797], ["O", 0.4291, 0.7453, 0.6063], ["O", 0.1446, 0.609, 0.4294], ["Al", 0.0507, 0.5992, 0.9278], ["O", 0.5503, 0.1042, 0.5522], ["Al", 0.3843, 0.2368, 0.6364], ["Al", 0.3109, 0.2802, 0.8387], ["Al", 0.0109, 0.0685, 0.6605], ["P", 0.6219, 0.0771, 0.9449], ["O", 0.6134, 0.6241, 0.9812], ["O", 0.7403, 0.8061, 0.8163], ["O", 0.2441, 0.571, 0.7577], ["O", 0.2708, 0.0322, 0.9453], ["O", 0.1852, 0.7925, 0.7356], ["O", 0.316, 0.3218, 0.78], ["O", 0.2326, 0.1479, 0.8315], ["Al", 0.6039, 0.4356, 0.8663], ["O", 0.8142, 0.7554, 0.5003], ["O", 0.6235, 0.6207, 0.8064], ["O", 0.3326, 0.494, 0.6944], ["Al", 0.8275, 0.9121, 0.9045], ["O", 0.7573, 0.0197, 0.8721], ["Al", 0.5785, 0.2344, 0.8055], ["P", 0.7475, 0.6717, 0.8131], ["O", 0.4304, 0.467, 0.4774], ["O", 0.9434, 0.1793, 0.6873], ["Al", 0.0862, 0.4948, 0.8539], ["Al", 0.9858, 0.8965, 0.8149], ["O", 0.5621, 0.9836, 0.8227], ["O", 0.5693, 0.9389, 0.488], ["O", 0.2171, 0.7107, 0.5749], ["Al", 0.369, 0.3566, 0.9246], ["O", 0.6356, 0.1554, 0.4615], ["Al", 0.6736, 0.2962, 0.6267], ["Al", 0.6016, 0.5045, 0.7698], ["O", 0.8079, 0.8197, 0.7128], ["Al", 0.7628, 0.4552, 0.6835], ["O", 0.8782, 0.3499, 0.9719], ["Al", 0.3598, 0.2121, 0.7438], ["Al", 0.7044, 0.9272, 0.7124], ["Al", 0.109, 0.6781, 0.7717], ["O", 0.7252, 0.9921, 0.9545], ["O", 0.3256, 0.5581, 0.6148], ["O", 0.0981, 0.3783, 0.7374], ["O", 0.6637, 0.1861, 0.9226], ["O", 0.8005, 0.5359, 0.9397], ["O", 0.0367, 0.5967, 0.5079], ["O", 0.3526, 0.982, 0.8764], ["Al", 0.1385, 0.1196, 0.7901], ["O", 0.9614, 0.8602, 0.8674], ["O", 0.073, 0.5407, 0.8015], ["O", 0.2564, 0.7359, 0.652], ["Al", 0.4046, 0.8511, 0.716], ["O", 0.7262, 0.1878, 0.8219], ["O", 0.3783, 0.9198, 0.7669], ["O", 0.6994, 0.2921, 0.6799], ["Al", 0.9975, 0.1193, 0.9214], ["O", 0.5945, 0.3896, 0.8107], ["O", 0.0094, 0.7494, 0.942], ["O", 0.6483, 0.583, 0.4704], ["O", 0.5236, 0.2711, 0.6145], ["O", 0.9306, 0.6237, 0.5911], ["Al", 0.2328, 0.875, 0.7802], ["O", 0.376, 0.8788, 0.9826], ["O", 0.1249, 0.0962, 0.4615], ["O", 0.6902, 0.0027, 0.7617], ["Al", 0.8564, 0.8963, 0.5238], ["Al", 0.8901, 0.7239, 0.7411], ["O", 0.6432, 0.6667, 0.6025], ["O", 0.0453, 0.7886, 0.6428], ["Al", 0.7776, 0.572, 0.6039], ["O", 0.3332, 0.1101, 0.606], ["O", 0.6098, 0.5797, 0.8893], ["O", 0.1633, 0.2012, 0.5664], ["O", 0.2266, 0.1241, 0.7439], ["Al", 0.245, 0.471, 0.6495], ["O", 0.3071, 0.9306, 0.684], ["Al", 0.8525, 0.1459, 0.7899], ["O", 0.1955, 0.3935, 0.8374], ["O", 0.5313, 0.0157, 0.9172], ["Al", 0.9848, 0.6406, 0.6421], ["Al", 0.237, 0.3256, 0.5406], ["O", 0.5627, 0.8208, 0.5553], ["Al", 0.7022, 0.4625, 0.5106], ["O", 0.0129, 0.6351, 0.7237]]}, "definitions": "The barrier for holes is the channel's valence edge less the insulator's, and that for electrons is the insulator's conduction edge less the channel's. By our own rule, the glass's valence edge passes over one filled level for every 20 anions, which in oxides usually puts it 0.2 to 0.7 eV under the highest, and with nitrogen can put it further. Its conduction edge passes over up to as many empty levels that are spread over fewer than ten atoms.", "run_times": ["r²SCAN and HSE06 on the channel's crystal in our DFT code (8 atoms): 44 s on 16 vCPUs (Intel Xeon).", "melt, quench and vibrations of the glass with PET-MAD, 6 runs (125 atoms): 2,635 to 2,903 s each on 4 vCPUs (AMD EPYC).", "r²SCAN relaxation of the glass in our DFT code, 6 runs (125 atoms): 137 to 441 s each on 16 vCPUs (AMD EPYC, Intel Xeon).", "levels of the glass in our DFT code, once with HSE06 and twice with dielectric-dependent PBE0, 6 runs (125 atoms): 183 to 365 s each on 16 vCPUs (AMD EPYC, Intel Xeon).", "melt and quench of the insulator on the channel with PET-MAD, 10 runs (255 atoms): 787 to 2,068 s each on 16 vCPUs (AMD EPYC, Intel Xeon).", "r²SCAN relaxation of the stack in our DFT code, 10 runs (255 atoms): 232 to 495 s each on 16 vCPUs (AMD EPYC, Intel Xeon)."]}